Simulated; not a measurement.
{"formula": "AgAuS4", "space_group": "P2/c", "property": "dielectric response", "method": {"name": "r²SCAN perturbation theory, at 0 K", "program": "dft", "known_error": "In our tests against measurements, in r²SCAN, electronic permittivities over 5, in transition metals' compounds, were typically 16% too high (12 crystals), and static ones under 20 in those compounds were 13% off (10, mostly measured at room temperature)."}, "notes": ["In our tests on crystals that have gaps under 1.5 eV and no Pb or Bi, the electronic permittivity was up to 40% off.", "The indices and the reflectance, at normal incidence, hold well below the gap and above the vibrations, and the polarisability is by Clausius and Mossotti's relation. A single permittivity is a mean over directions, and the single index and the reflectance follow from the mean electronic permittivity. The principal indices are listed lowest first, and the birefringence is their spread.", "Tensors have x along a and y in the plane of a and b, and a Born tensor is that of the atom at its site's listed position, with a row for each direction of the field. An element's sites are numbered in the structure's order.", "The listed frequencies are harmonic, at Γ and transverse, with each degenerate set given once. Stability away from Γ wasn't calculated.", "The values leave out spin–orbit coupling.", "The remaining notes are on the crystal's structure and ground state.", "r²SCAN puts Cu's and Ag's filled d levels too high, so such a compound's gap is typically 0.6 to 1.1 eV too narrow, and can close."], "caution": "Some of these results are doubtful; see the notes after them.", "structure": {"cell": {"a": 8.051, "b": 4.242, "c": 8.661, "beta": 121.95}, "sites": [["Ag", "2e", 0, 0.0151, 0.25], ["Au", "2b", 0.5, 0.5, 0], ["S", "4g", 0.2184, 0.4264, 0.2014], ["S", "4g", 0.2973, 0.1612, 0.0512]], "relaxed_in": "r²SCAN", "starting_structure": "a calculated one from the Open Quantum Materials Database"}, "values": {"static_permittivity": 14.2, "electronic_permittivity": 11.9, "ionic_permittivity": 2.28, "refractive_index": 3.45, "principal_refractive_indices": [2.748, 3.478, 3.996], "birefringence": 1.248, "reflectance_below_the_gap": 0.303, "electronic_polarisability_Å3_per_formula_unit": 23.5, "static_permittivity_tensor": [[17.2, 0, -2.8], [0, 9.23, 0], [-2.8, 0, 16.0]], "electronic_permittivity_tensor": [[13.5, 0, -1.9], [0, 7.55, 0], [-1.9, 0, 14.6]], "born_charges_e": [{"site": "Ag", "mean": 1.34, "tensor": [[1.87, 0, -0.08], [0, 1.12, 0], [0.03, 0, 1.04]]}, {"site": "Au", "mean": 0.54, "tensor": [[0.33, 0.35, 0.27], [-0.18, 0.4, -0.1], [0.84, -0.04, 0.9]]}, {"site": "S1", "mean": -0.46, "tensor": [[-0.55, -0.2, 0.35], [-1.02, -0.18, 0.18], [-1.08, 0.56, -0.65]]}, {"site": "S2", "mean": -0.48, "tensor": [[-0.55, -1.12, -0.44], [0.19, -0.58, -0.29], [0.64, -0.12, -0.32]]}], "infrared_active_frequencies_cm-1": [59, 59, 69, 80, 106, 109, 130, 152, 207, 207, 230, 255, 291, 298, 328, 335, 469, 478], "permittivity_that_each_adds": [0.31, 0.9, 0.15, 0.0, 0.14, 0.06, 0.16, 0.03, 0.08, 0.11, 0.04, 0.0, 0.02, 0.11, 0.11, 0.0, 0.02, 0.04], "other_optical_frequencies_cm-1": [48, 57, 70, 101, 128, 172, 181, 222, 226, 270, 289, 297, 321, 450, 474], "highest_polar_longitudinal_frequency_cm-1": 480}, "ground_state": {"method": "r²SCAN", "program": "dft", "energy_above_hull_meV_per_atom": 14, "magnetic_order": "none"}, "notes_on_the_results": {"notes": ["The k-mesh may be coarse for the vibrations. It wasn't refined further, since a small error in their forces would change the static permittivity by under 4%.", "The least direct gap is only 1.01 eV in r²SCAN, whose gaps are usually too narrow, so the electronic permittivity and the figures that grow with it may be too large. In our tests r²SCAN's ε∞ was 7% above measurement in GaAs, but 29% in Cu₂O, whose band edge has d states.", "Of the 2.28 that the ions add to the mean permittivity, 0.90 comes from the vibration at 59 cm⁻¹ (kinetic energy 72% Ag and 21% Au) and 0.31 from that at 59 cm⁻¹ (70% Ag and 24% Au). The polar vibrations' mean frequency, weighted by what each adds and taken over inverse squares, is 74 cm⁻¹.", "The lowest optical vibration's kinetic energy is 97% Ag, and the highest one's 100% S.", "The structure's symmetry forbids piezoelectricity."]}, "run_times": {"this_property": ["r²SCAN DFPT Γ-point phonons, permittivity and Born charges with their ground state (12 atoms, 96 k-points, further k-points of its own for the field's response): 2.8 min on 16 vCPUs (Intel Xeon)."]}}